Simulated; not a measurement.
{"formula": "MgZnTe2", "space_group": "I-42d", "property": "Seebeck coefficient against doping and temperature", "of": {"carriers": "electrons"}, "method": {"name": "Boltzmann equation at a constant relaxation time, on r²SCAN's bands with spin–orbit coupling and without rVV10", "program": "The DFT code and BoltzTraP2 26.3.1"}, "notes": ["BoltzTraP2 interpolated the bands from 114 k-points that symmetry leaves distinct, and misses further points near the edges by about 3 meV.", "Each mass is that of one parabolic band with as many electrons and the same conductivity or Seebeck coefficient.", "The values without an axis are for grains of all orientations side by side.", "While one sign of carrier conducts, the coefficient depends on how the relaxation time changes with energy, and not on its length. The second set of values has scattering in proportion to the density of states, which in doped crystals missed measurements by more, nearly always falling short, and sometimes had the wrong sign.", "Doping only moves the Fermi level in the static crystal's bands, which is crude at 10²¹ per cm³. Phonon drag and polarons are left out, and whether the crystal can be so doped or so heated isn't calculated.", "The remaining notes are on the crystal's structure and ground state.", "The gap in r²SCAN+rVV10 is typically 20 to 30% too narrow, by our tests.", "With spin–orbit coupling a gap in r²SCAN+rVV10 is usually too narrow, so it needn't be nearer the real one than the gap without."], "caution": "Some of these results are doubtful; see the notes after them.", "structure": {"cell": {"a": 6.289, "c": 12.42}, "sites": [["Mg", "4a", 0, 0, 0], ["Zn", "4b", 0, 0, 0.5], ["Te", "8d", 0.2686, 0.25, 0.125]], "relaxed_in": "r²SCAN+rVV10", "starting_structure": "a calculated one from the Alexandria database"}, "values": {"net_doping_per_cm3": [1e+18, 1e+19, 1e+20, 1e+21], "seebeck_coefficient_microvolt_per_K": {"300 K": [-264, -100, -49, null], "600 K": [-360, -179, -116, null], "900 K": [-462, -280, -186, -135]}, "seebeck_coefficient_with_scattering_by_density_of_states_microvolt_per_K": {"300 K": [-213, -63, 32, null], "600 K": [-298, -119, 11, null], "900 K": [-362, -173, -25, 62]}, "seebeck_coefficient_by_axis_microvolt_per_K": {"a": {"300 K": [-264, -100, -52, null], "600 K": [-361, -180, -122, null], "900 K": [-467, -285, -194, -140]}, "c": {"300 K": [-263, -100, -42, null], "600 K": [-358, -177, -104, null], "900 K": [-453, -270, -170, -124]}}, "conductivity_over_relaxation_time_1e18_per_ohm_m_s": {"300 K": [0.16, 1.5, 11, null], "600 K": [0.15, 1.4, 9.6, null], "900 K": [0.12, 1.1, 8.1, 48]}, "conductivity_over_relaxation_time_by_axis_1e18_per_ohm_m_s": {"a": {"300 K": [0.16, 1.5, 11, null], "600 K": [0.15, 1.4, 9.8, null], "900 K": [0.12, 1.1, 8.4, 53]}, "c": {"300 K": [0.16, 1.5, 10, null], "600 K": [0.15, 1.4, 9.1, null], "900 K": [0.12, 1.1, 7.5, 40]}}, "fermi_level_above_the_conduction_band_bottom_eV": {"300 K": [-0.01, 0.09, 0.36, null], "600 K": [-0.08, 0.06, 0.31, null], "900 K": [-0.19, 0.0, 0.23, 0.49]}, "conductivity_mass_in_electron_masses": {"300 K": [0.17, 0.18, 0.27, null], "600 K": [0.19, 0.2, 0.29, null], "900 K": [0.24, 0.25, 0.35, 0.58]}, "seebeck_mass_in_electron_masses": {"300 K": [0.16, 0.17, 0.36, null], "600 K": [0.18, 0.19, 0.46, null], "900 K": [0.26, 0.29, 0.61, 1.8]}, "highest_power_factor_over_relaxation_time_1e10_W_per_m_K2_s": {"300 K": 18, "600 K": 55, "900 K": 89}, "doping_at_that_power_factor_per_cm3": {"300 K": 6e+20, "600 K": 8e+20, "900 K": 1e+21}, "seebeck_coefficient_at_that_power_factor_microvolt_per_K": {"300 K": -69, "600 K": -111, "900 K": -135}, "with_a_coefficient_of_at_least_100_microvolt_per_K": {"highest_power_factor_over_relaxation_time_1e10_W_per_m_K2_s": {"300 K": 1.6}, "doping_at_that_power_factor_per_cm3": {"300 K": 6e+18}, "seebeck_coefficient_at_that_power_factor_microvolt_per_K": {"300 K": -135}}, "gap_of_these_bands_eV": 2.23}, "ground_state": {"method": "r²SCAN+rVV10", "program": "dft", "energy_above_hull_meV_per_atom": 16, "magnetic_order": "none"}, "notes_on_the_results": {"notes": ["The bands have a gap of 2.23 eV, against a gap of 2.48 eV without spin–orbit coupling.", "Within 0.3 eV of their bottom, the conduction bands have minima at Γ (one valley).", "A null Seebeck coefficient at one doping is where the Fermi level would lie over 0.5 eV beyond the gap, which wasn't calculated.", "The highest power factor is sought among the dopings of 10¹⁷ to 10²¹ per cm³ that give the coefficient the carriers' own sign, and leave the Fermi level within 0.5 eV of the gap. At 300, 600 and 900 K it is still rising at one of those limits. At 300 K its coefficient is under 100 μV/K in size, so the carriers' own conduction of heat would leave a poor thermoelectric."], "on_the_method": {"known_error": "In our only tests with gaps over 1 eV in r²SCAN, on three oxides and TiCoSb, whose gaps reach 2.2 eV, it fell short of all 14 measured coefficients, typically by a third."}}, "run_times": {"this_property": ["r²SCAN single point, 2 runs (8 atoms): 8 s (36 k-points) and 10 s (147 k-points) on 4 vCPUs (AMD EPYC).", "r²SCAN single point with band energies, 2 runs (8 atoms, 36 k-points): 8 s (bands at 3 k-points) and 14 s (bands at 39 k-points) on 4 vCPUs (AMD EPYC).", "r²SCAN+SOC single point with band energies, 3 runs (8 atoms, 36 k-points): from 15 s (bands at 20 k-points) to 64 s (bands at 81 k-points) on 16 vCPUs, summing to 1.7 min.", "r²SCAN+SOC single point with band energies (8 atoms, 36 k-points, bands at 3 k-points): 21 s on 4 vCPUs (AMD EPYC).", "BoltzTraP2, band interpolation and Boltzmann transport (8 atoms, 18 bands, 114 irreducible k-points): 9 s on 4 vCPUs (AMD EPYC).", "BoltzTraP2, band interpolation and search for valleys (8 atoms, 18 bands, 114 irreducible k-points): 9 s on 4 vCPUs (AMD EPYC).", "Together these used 33 vCPU-minutes."]}}